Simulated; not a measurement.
{"formula": "Y5SbSe4", "space_group": "Immm", "property": "relaxed structure and formation energy", "method": {"name": "r²SCAN+rVV10", "program": "dft", "known_error": "On compounds with a large volume per atom in our tests, it missed measured formation enthalpies by 0.06 eV per atom and volumes by 1.7% on average. Its competing phases and elements may have used one too. Put on one zero, their energies agreed within 0.13 meV per atom in nine of ten, but about one magnetic run in fifty ended in another state."}, "notes": ["A learned potential took the relaxation's first steps, and DFT finished it. No distortion of lower symmetry was looked for, except any that an order of spins or orbitals brings, so the crystal may be unstable against one.", "The values with spin–orbit coupling rest on a further run, with no atom moved. All the others leave it out.", "The hull is built from a list of measured and predicted phases of these elements, in the same method. Most of those were relaxed by a learned potential and then loosely by DFT, which in a few left the potential's cell as it was.", "In our tests the cohesive energies of 22 transition metals missed by 0.4 eV per atom on average, and a compound carries its elements' errors in proportion.", "The states at the Fermi level are averaged over about 0.1 eV.", "A label such as Y1 counts that element's sites, in the structure's order.", "The formation energy is relative to hcp Y (ferromagnetic in r²SCAN+rVV10, unlike the real metal; the moments lower that metal by about 40 meV per Y atom), rhombohedral Sb and trigonal Se.", "Our list of phases has no other structure of this formula, so none was compared."], "structure": {"cell": {"a": 4.132, "b": 5.846, "c": 20.55}, "sites": [["Y", "2a", 0, 0, 0], ["Y", "4i", 0, 0, 0.1996], ["Y", "4i", 0, 0, 0.394], ["Sb", "2d", 0.5, 0, 0.5], ["Se", "4j", 0.5, 0, 0.1009], ["Se", "4j", 0.5, 0, 0.2969]], "relaxed_in": "r²SCAN+rVV10", "before_relaxation": {"source": "a calculated one from the Alexandria database", "space_group": "Immm", "cell": {"a": 4.161, "b": 5.87, "c": 20.728}, "sites": [["Y", "2a", 0, 0, 0], ["Y", "4i", 0, 0, 0.1993], ["Y", "4i", 0, 0, 0.3942], ["Sb", "2d", 0.5, 0, 0.5], ["Se", "4j", 0.5, 0, 0.1009], ["Se", "4j", 0.5, 0, 0.2968]]}}, "values": {"formation_energy_eV_per_atom": -1.909, "energy_above_hull_meV_per_atom": 11, "cohesive_energy_eV_per_atom": 5.44, "band_gap_eV": 0.0, "states_at_fermi_level_per_eV_per_atom": 0.47, "unenhanced_sommerfeld_coefficient_mJ_per_K2_per_mol_of_atoms": 1.1, "density_g_per_cm3": 5.9, "volume_Å3_per_atom": 24.82, "magnetic_order": "none", "formation_energy_with_spin_orbit_eV_per_atom": -1.908, "band_gap_with_spin_orbit_eV": 0.0, "states_at_fermi_level_with_spin_orbit_per_eV_per_atom": 0.47, "dimensions_of_bonding": 3, "is_polar": false, "nearest_neighbours_Å": {"Y–Se": 2.87, "Y–Sb": 2.92}, "neighbours": {"Y1": "2 Sb at 2.92 Å and 4 Se at 2.93 Å", "Y2": "6 Se (2 at 2.88, 2 at 2.89 and 2 at 2.92 Å) [YSe₆ octahedron]", "Y3": "4 Se (2 at 2.87 and 2 at 2.93 Å) and 2 Sb at 3.00 Å [YSe₄, with angles of 91, 92 and 176°]", "Sb": "6 Y (2 at 2.92 and 4 at 3.00 Å) [octahedron, angles 87 to 93°]", "Se1": "6 Y (2 at 2.89 and 4 at 2.93 Å)", "Se2": "6 Y (2 at 2.87, 2 at 2.88 and 2 at 2.92 Å)"}, "shortest_distances_of_other_pairs_Å": {"Y–Y": 4.0}, "lowest_mixture_of_other_formulas": [{"formula": "YSe", "space_group": "Fm-3m", "share_of_atoms": 0.7, "formation_energy_eV_per_atom": -2.041, "structure_is_from": "the Materials Project"}, {"formula": "Y3Sb2Se", "space_group": "Immm", "share_of_atoms": 0.3, "formation_energy_eV_per_atom": -1.634, "structure_is_from": "OQMD"}], "energy_above_that_mixture_meV_per_atom": 11}, "notes_on_the_results": {"notes": ["Through its 4 Se, Y1 shares edges with 4 Y, and corners with 12 Y (Y–Se–Y 91 to 179°). Through its 6 Se, Y2 shares edges with 12 Y, and corners with 6 Y (Y–Se–Y 177 to 180°). Through its 4 Se, Y3 shares edges with 5 Y, and corners with 10 Y (Y–Se–Y 91 to 180°). That count leaves out Sb.", "The relaxed crystal is itself among the listed phases, one from Alexandria.", "No lower state came from starting with parallel or opposed spins."]}, "run_times": {"relaxation_and_ground_state": ["The learned potential PET-MAD, first guess at the structure, which DFT may not use (10 atoms): 15 s on 4 vCPUs (AMD EPYC).", "r²SCAN+rVV10 single point, 6 runs (10 atoms): from 15 s (120 k-points, light settings) to 29 s (120 k-points, spin-polarised, light settings) on 4 vCPUs (AMD EPYC), summing to 2.1 min.", "r²SCAN+rVV10 single point, 5 runs: from 10 s (10 atoms, 392 k-points) to 25 s (20 atoms, 60 k-points, spin-polarised, light settings) on 16 vCPUs (AMD EPYC), summing to 80 s.", "r²SCAN+rVV10 relaxation, 2 runs (10 atoms, 4 steps): 13 s (160 k-points) and 16 s (392 k-points) on 16 vCPUs (AMD EPYC).", "r²SCAN+rVV10 single point with band energies (10 atoms, 240 k-points, bands at 185 k-points): 15 s on 16 vCPUs (AMD EPYC).", "r²SCAN+rVV10 single point with density of states (10 atoms, 100 k-points, 800-point k-mesh for the density of states): 12 s on 16 vCPUs (AMD EPYC).", "r²SCAN+rVV10+SOC single point with density of states (10 atoms, 100 k-points, 800-point k-mesh for the density of states): 40 s on 16 vCPUs (AMD EPYC).", "Together these used 56 vCPU-minutes."]}}